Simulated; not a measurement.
{"series": "On the (110) face of a rutile dioxide, a metal atom takes 3 acnac", "what_changes": "the compound", "about": "These values are gathered from the members' own records, and the series may have further members that aren't given here. A pair of members is compared in the methods that have both. The methods disagree on it if two put it in opposite orders, each by more than any stated margin, and it's otherwise too close to tell if one is within that margin. Signs are counted likewise. A percentage is null where the mean size is within the margin. Agreement between methods doesn't show that they're right.", "quantities": [{"quantity": "the energy to take up the last ligand from its acid, in eV", "methods_and_checks": ["A model of a step in thermal atomic layer etching. Materials and reagents are varied systematically, so this pair needn't be a known or workable etch. Each value is the energy of its equation's right side less the left, so a large positive one is a very unfavourable step. What isn't in square brackets is a gas. Each gas is the one written molecule, though some would condense or form dimers, as those of Al and Ga do strongly. Plane-wave PAW DFT, with no zero-point terms. Learned potentials proposed the structures, r²SCAN+rVV10 converged them, and any other method is a single point on those. RPBE has no dispersion term, so can put a state that dispersion binds, as it does a large adsorbed molecule, far too high. This sort missed our check against whether acetylacetone etches oxide powders continuously, a little or not at all, which tests only an order. Over 9 cases, the energy of an atom's whole removal from one flat face in r²SCAN+rVV10 put 7 of 20 like pairs (35%) in the measured order, where the mark was 75% and chance gives 50%. So these energies alone don't tell which oxides an acid etches. No other acid was tested. Split afterwards, 4 of 6 pairs of one valence were right, but only 3 of the other 14. The likely reason is that these energies lack the entropy of the gas that is used up, and so favour a metal that takes more ligands. With two or more ligands on the atom, one search alone can miss a far lower form. "], "members": [{"member": "SnO₂", "note": "[Sn with 2 acnac, 2 H] + Hacnac → [Sn with 3 acnac, 3 H]. With 2 acnac, 1 proton lies under the surface, and no way there was calculated. So that state's energy isn't that of binding on top. With 3 acnac, the Sn atom has moved 4.8 Å from its site, and is already partly removed. acnac is 4-iminopent-2-en-2-olate. By a learned potential, the surface with 2 acnac on its Sn atom and 2 H on its O atoms is metastable by about 2.0 eV. Its own record lists a doubt.", "r²SCAN+rVV10": -1.47, "HSE06-D3(BJ)": -1.6, "rev-vdW-DF2": -1.09, "RPBE": 0.07}, {"member": "TiO₂", "note": "[Ti with 2 acnac, 2 H] + Hacnac → [Ti with 3 acnac, 3 H]. With 2 acnac, the Ti atom has moved 4.7 Å from its site, and is already partly removed. With 3 acnac, the Ti atom has moved 6.2 Å from its site, and is already partly removed. acnac is 4-iminopent-2-en-2-olate. By a learned potential, the surface with 2 acnac on its Ti atom and 2 H on its O atoms is metastable by about 1.4 eV. Its own record lists a doubt.", "r²SCAN+rVV10": -1.03, "HSE06-D3(BJ)": -0.94, "rev-vdW-DF2": -0.74, "RPBE": 0.69, "ωB97M-V": -1.17}], "agreement": {"margin": 0.03, "all methods but RPBE": {"on_each_member's_sign": {"agree": 2, "disagree": 0}, "on_each_pair's_order": {"agree": 1, "disagree": 0}}, "all methods": {"on_each_member's_sign": {"agree": 0, "disagree": 2}, "on_each_pair's_order": {"agree": 1, "disagree": 0}}, "HSE06-D3(BJ) against r²SCAN+rVV10": {"on_each_member's_sign": {"agree": 2, "disagree": 0}, "on_each_pair's_order": {"agree": 1, "disagree": 0}, "mean_difference": -0.02, "mean_absolute_difference_as_percent_of_the_mean_size": 8.8, "mean_absolute_difference_in_changes_between_members_as_percent_of_their_mean_size": 50.0}, "rev-vdW-DF2 against r²SCAN+rVV10": {"on_each_member's_sign": {"agree": 2, "disagree": 0}, "on_each_pair's_order": {"agree": 1, "disagree": 0}, "mean_difference": 0.335, "mean_absolute_difference_as_percent_of_the_mean_size": 26.8, "mean_absolute_difference_in_changes_between_members_as_percent_of_their_mean_size": 20.5}, "RPBE against r²SCAN+rVV10": {"on_each_member's_sign": {"agree": 0, "disagree": 2}, "on_each_pair's_order": {"agree": 1, "disagree": 0}, "mean_difference": 1.63, "mean_absolute_difference_as_percent_of_the_mean_size": 130.4, "mean_absolute_difference_in_changes_between_members_as_percent_of_their_mean_size": 40.9}}}]}